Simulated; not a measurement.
{"formula": "K2PdSe2", "space_group": "Immm", "property": "band gap", "method": {"name": "HSE06, without phonons or spin–orbit coupling, but for the values that name the coupling", "program": "dft", "known_error": "In our tests on nine compounds of Pd, Pt or Ir without moments, none an oxide, fluoride or chloride, HSE06 missed the measured gap by 0.3 eV on average, either way."}, "notes": ["HSE06's band edges were sought on its k-mesh, at points where the ground state's bands lie at or near their edges, and where its own levels pointed to a narrower gap. So a place that symmetry doesn't fix is usually taken from those bands, and is only rough.", "Coordinates of k are in the reciprocal axes of the conventional cell."], "caution": "The crystal's structure or ground state is in some doubt; see the notes after the results.", "values": {"band_gap_eV": 1.65, "gap_type": "indirect", "valence_top_at": "Γ", "conduction_bottom_at": "near k = (0.27, 0.5, 0)", "least_direct_gap_eV": 2.37, "least_direct_gap_at": "near k = (0.24, 0.5, 0.01)", "band_gap_with_spin_orbit_eV": 1.64}, "structure": {"cell": {"a": 3.752, "b": 7.364, "c": 9.572}, "sites": [["K", "4i", 0, 0, 0.3033], ["Pd", "2b", 0, 0.5, 0.5], ["Se", "4g", 0, 0.2227, 0]], "relaxed_in": "r²SCAN+rVV10", "starting_structure": "a calculated one from the Materials Project"}, "ground_state": {"method": "r²SCAN+rVV10", "program": "dft", "energy_above_hull_meV_per_atom": 0, "band_gap_eV": 1.03, "magnetic_order": "none"}, "notes_on_the_results": {"notes": ["The gap with spin–orbit coupling is HSE06's, less the 0.01 eV that the coupling takes from the gap in r²SCAN on this structure.", "The remaining notes are on the crystal's structure and ground state.", "Learned potentials relaxed some other structures of this formula and put them higher, and DFT didn't calculate them, so one may still be lower."]}, "run_times": {"this_property": ["HSE06 single point with band energies (5 atoms, 135 k-points, bands at 10 k-points): 20 s on 16 vCPUs (AMD EPYC).", "r²SCAN single point, 2 runs (5 atoms): 5 s (72 k-points) and 8 s (288 k-points) on 4 vCPUs (AMD EPYC).", "r²SCAN single point with band energies, 3 runs (5 atoms, 72 k-points): from 7 s (bands at 55 k-points) to 9 s (bands at 102 k-points) on 4 vCPUs (AMD EPYC), summing to 23 s.", "r²SCAN+SOC single point with band energies (5 atoms, 72 k-points, with a search for the band edges over many further k-points): 8 s on 16 vCPUs (AMD EPYC).", "Together these used 9.9 vCPU-minutes.", "Of these, the runs added for a study of the band edges with spin–orbit coupling (methods run: r²SCAN, r²SCAN+SOC) used 4.5 vCPU-minutes.", "A calculation may also rest on runs that weren't added for it."]}}